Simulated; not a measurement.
{"formula": "Sr3Ni7B2", "space_group": "R-3m", "property": "optical response and colour of a metal", "method": {"name": "r²SCAN", "program": "dft", "known_error": "In our tests on 21 metals, its reflectance near 633 nm missed the measured one by 4 percentage points in the median, but by 19 to 28 in copper, TiN and AuAl₂, and in an earlier test by 38 in VN."}, "notes": ["The spectrum is that of independent particles, without local fields or spin–orbit coupling. The free electrons' damping isn't calculated, but taken as 0.1 eV. The transitions between bands are smeared by 0.1 eV, and their lifetimes, which would smooth peaks and dips, are left out.", "A reflectance is a flat surface's at normal incidence, and the colour is that of its mirror reflection in daylight. They and ε are means over polarisations. The film is free-standing and has that mean ε, and the sunlight is AM1.5G. The sphere is far smaller than the wavelength, and a value for a range is a mean over photon energy.", "The lowest plasmon is taken as the first energy at which ε₁ rises through zero with an ε₂ under 2, or under 5 if that zero is sharp. The strongest peak of energy loss can lie far higher. Over 8 eV ε₁ often grazes zero, so the plasmon can be many eV wide, and another zero could have counted. Its energy hasn't been tested against measurement."], "structure": {"cell": {"a": 5.268, "c": 21.588}, "sites": [["Sr", "3a", 0, 0, 0], ["Sr", "6c", 0, 0, 0.1458], ["Ni", "3b", 0, 0, 0.5], ["Ni", "18h", 0.1596, 0.8404, 0.3954], ["B", "6c", 0, 0, 0.3288]], "relaxed_in": "r²SCAN", "starting_structure": "a calculated one, made by putting other elements into a structure from the Materials Project or the Crystallography Open Database and relaxing it with the learned potential PET-OMat"}, "values": {"unscreened_plasma_energy_of_free_electrons_eV": 2.05, "least_unscreened_plasma_energy_over_polarisations_eV": 1.75, "polarisation_of_plasmon_and_onset": "along c", "lowest_plasmon_eV": 10.78, "interband_onset_eV": null, "reflectance_percent": {"450 nm": 45, "550 nm": 52, "633 nm": 55, "650 nm": 56}, "permittivity_at_633_nm": {"ε1": -3.9, "ε2": 15}, "interband_ε2": {"0.5 eV": 69, "0.75 eV": 60, "1 eV": 35, "1.25 eV": 27, "1.5 eV": 26, "2 eV": 15, "3 eV": 10, "5 eV": 6.7}, "plasmonic_quality_−ε1/ε2_at_633_nm": 0.25, "colour_CIELAB": {"L*": 77, "a*": 0, "b*": 7, "C*": 7}, "sunlight_absorbed_by_an_opaque_piece_percent": 43, "daylight_through_a_10_nm_film_percent": 32, "width_of_hyperbolic_range_eV": 0.0, "absorption_of_a_small_sphere_in_water_um2_per_um3": {"400 to 700 nm": 22, "700 to 1350 nm": 5.4}, "mean_interband_ε2_from_800_to_2500_nm": 42}, "ground_state": {"method": "r²SCAN", "program": "dft", "energy_above_hull_meV_per_atom": 51, "magnetic_order": "none"}, "notes_on_the_results": {"notes": ["The free electrons' plasma energy is 2.05 eV (1.7 across c and 2.6 along c). The plasmon is given for light polarised along c, where the crystal conducts best. That polarisation's ε₁ first rises through zero at 2.45 eV, but with an ε₂ of 11 that is too damped to count as a plasmon. The lowest zero that is sharp, or has little loss, is the plasmon at 10.78 eV.", "For light polarised along c, the ε₂ of the transitions between bands is already over 1 at 0.3 eV, the lowest energy that is looked at, so no onset is given. A clear window, in which it stays under 1 just above the plasmon, is looked for only where the plasmon lies under 5 eV.", "At 633 nm, depending on the polarisation, it reflects 56% across c and 51% along c, a contrast of 5 points.", "The absorption of a small sphere of it in water has no strong, clear peak between 0.5 and 5 eV, but rises to 69 μm² per μm³ by 5 eV. The sphere's plasmon needs ε₁ near −3.5 and a small ε₂.", "From 3.19 eV to 4.48 eV, ε₁ is negative for one polarisation and positive for another, and that is the widest of several such stretches. But to count as hyperbolic it has to be larger in size than ε₂ in both, and no such range is 0.05 eV wide. Within that stretch it comes nearest at 3.76 eV, where ε is 0.70 + 7.8i across c and −3.3 + 10i along c."]}, "run_times": {"this_property": ["r²SCAN single point with independent-particle optics (12 atoms, 320 k-points, 186 bands, k·p interpolation between the k-points): 2.7 min on 4 vCPUs (AMD EPYC)."]}}